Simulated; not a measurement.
{"formula": "Ba2Mg3AgGe4", "space_group": "P-4m2", "property": "Bader charges", "method": {"name": "r²SCAN, with Bader's analysis of the density", "program": "our DFT code", "known_error": "In our tests on over 100 crystals, our DFT code's and VASP's mean charges of an element differed by 0.01 e in the median, and by about 0.3 e at most, in perchlorates, where our DFT code's match a calculation with all the electrons."}, "notes": ["Sites are numbered by element in the order of the structure's list, and are given only where an element's atoms differ by 0.05 e or more.", "A Bader charge is not an oxidation state: in a salt it's usually smaller, and in an alloy it also counts how the atoms share the space.", "Our own script averages the atoms' charges, and gives any maximum of the density on a bond between two like atoms of a non-metal or metalloid to those atoms.", "Electrons between the atoms, as in an electride, count as an atom's unless the density has a maximum there."], "values": {"mean_charges_e": {"Ba": 1.21, "Mg": 1.48, "Ag": -0.4, "Ge": -1.62}, "charges_of_unlike_sites_e": {"Ge1": -1.53, "Ge2": -1.53, "Ge3": -1.7}, "mean_basin_volumes_Å3": {"Ba": 27.8, "Mg": 7.5, "Ag": 24.0, "Ge": 35.4}}, "structure": {"cell": {"a": 4.664, "c": 11.193}, "sites": [["Ba", "2g", 0, 0.5, 0.2477], ["Mg", "1a", 0, 0, 0], ["Mg", "2g", 0, 0.5, 0.629], ["Ag", "1b", 0.5, 0.5, 0], ["Ge", "1c", 0.5, 0.5, 0.5], ["Ge", "1d", 0, 0, 0.5], ["Ge", "2g", 0, 0.5, 0.8704]], "relaxed_in": "r²SCAN", "starting_structure": "a calculated one from the Alexandria database"}, "ground_state": {"method": "r²SCAN", "program": "our DFT code", "energy_above_hull_meV_per_atom": 88, "magnetic_order": "none"}, "run_times": {"this_property": ["Our DFT code, r²SCAN single point with Bader charges (10 atoms, 384 k-points): 41 s on 4 vCPUs (AMD EPYC)."]}}